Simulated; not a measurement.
{"formula": "Eu3RuO7", "space_group": "Cmcm", "property": "electric field gradients and quadrupole couplings", "method": {"name": "r²SCAN", "program": "dft", "known_error": "In our tests on 74 crystals, none a known magnet or with a U, 83 quadrupole couplings lay typically 10% from the measured ones, but small ones can be far off, and in four salts with nearly degenerate d orbitals Fe's Mössbauer splittings were mostly 1.6 to 3 times too large."}, "notes": ["The gradients are for atoms at rest. Vzz is the tensor's principal value of largest size. A coupling is the size of eQVzz/h, for the isotope's tabulated quadrupole moment Q (Stone, IAEA, INDC(NDS)-0833, 2021). A site's number counts its element's sites in the structure's order.", "Spin–orbit coupling is left out, which can move the gradients at and beside Eu. In our tests it moved some heavy elements' by next to nothing, and Bi's in Bi₂Se₃ by over half.", "The gradients are those of the magnetic state, whose order, uneven filling of the orbitals or slight distortion can give a site a gradient or an asymmetry that the structure's symmetry forbids. Where it makes a site's atoms differ, the largest is given. An NQR line leaves out the hyperfine field of that order, which would split it.", "The remaining notes are on the crystal's structure and ground state.", "r²SCAN puts Eu's filled 4f levels too high, which narrows the gap of a compound of divalent Eu or closes it, and its volume can be 5% too small. It also binds trivalent Eu too weakly, by about 0.6 eV for each Eu atom beyond its usual error, in our test against measurement.", "Beside the open 4f shell of trivalent Ce, Eu or Yb, the gap in r²SCAN usually opens at the 4f levels, and was 4 to 8 times too narrow in our tests on five oxides.", "r²SCAN can choose the wrong magnetic order, or give one to a crystal that really has none."], "caution": "Some of these results are doubtful; see the notes after them.", "values": {"sites": {"Eu1": {"Vzz_1e21_V_per_m2": null}, "Eu2": {"Vzz_1e21_V_per_m2": null}, "Ru": {"Vzz_1e21_V_per_m2": 6.38, "asymmetry": 0.01, "isotope": "101Ru", "quadrupole_coupling_size_MHz": 70.9, "highest_NQR_line_MHz": 21.3}, "O1": {"Vzz_1e21_V_per_m2": 8.86, "asymmetry": 0.1, "Vzz_axis": "along c", "isotope": "17O", "quadrupole_coupling_size_MHz": 5.48, "highest_NQR_line_MHz": 1.64}, "O2": {"Vzz_1e21_V_per_m2": -0.51, "asymmetry": 0.26, "Vzz_axis": "towards a neighbouring Eu", "isotope": "17O", "quadrupole_coupling_size_MHz": 0.316, "highest_NQR_line_MHz": 0.094}, "O3": {"Vzz_1e21_V_per_m2": 5.1, "asymmetry": 0.29, "Vzz_axis": "towards a neighbouring Ru", "isotope": "17O", "quadrupole_coupling_size_MHz": 3.15, "highest_NQR_line_MHz": 0.931}}}, "structure": {"cell": {"a": 10.734, "b": 7.251, "c": 7.468}, "sites": [["Eu", "4a", 0, 0, 0], ["Eu", "8g", 0.2261, 0.3017, 0.25], ["Ru", "4b", 0, 0.5, 0], ["O", "4c", 0, 0.4172, 0.25], ["O", "8g", 0.1309, 0.0279, 0.25], ["O", "16h", 0.1263, 0.3118, 0.539]], "relaxed_in": "r²SCAN", "starting_structure": "a measured one from the Crystallography Open Database"}, "ground_state": {"method": "r²SCAN", "program": "dft", "energy_above_hull_meV_per_atom": 0, "magnetic_order": "antiferromagnetic"}, "notes_on_the_results": {"notes": ["In 10²¹ V/m², Vzz comes out as −18.7 (asymmetry 0.81) at Eu1 and +14.1 (asymmetry 0.72) at Eu2. That isn't given as a value, since the f shell isn't half full, and this calculation can't be relied on for which of its orbitals are filled.", "By Löwdin's projections, O1's p orbital along the axis of Vzz holds 1.50 electrons, and the two across it 1.70 each on average; O2's p orbital along the axis of Vzz holds 1.62 electrons, and the two across it 1.63 each on average; O3's p orbital along the axis of Vzz holds 1.55 electrons, and the two across it 1.67 each on average. These counts move charge from anions to cations, so they compare only between sites with like neighbours, and to about 0.03 electron. In our tests such counts followed large changes of a gradient, but not always those of about 10%.", "Where the asymmetry is near 1, Vzz's sign and axis say little.", "The remaining notes are on the crystal's structure and ground state.", "Its Eu has a moment of about 6 μB, which marks it as trivalent, or nearly so. The real trivalent ion has no moment in its ground state, since its orbital moment, which is left out here, cancels its spin. r²SCAN also puts its one empty majority-spin 4f level at or just above the Fermi level, which closes any real gap or makes it far too narrow.", "The ground state leaves out spin–orbit coupling, which is strong on Ru, and can change or remove the moments, and with them the order and any gap."]}, "run_times": {"this_property": ["r²SCAN single point with electric field gradients (44 atoms, 64 k-points, spin-polarised): 2.8 min on 16 vCPUs (AMD EPYC).", "r²SCAN single point (44 atoms, 64 k-points, spin-polarised): 3.0 min on 16 vCPUs (AMD EPYC).", "Together these used 92 vCPU-minutes."]}}